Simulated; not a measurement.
{"formula": "Cu2MnSn", "space_group": "Fm-3m", "property": "orbital make-up of the electronic states", "method": {"name": "r²SCAN, with Löwdin's projections of the states", "program": "our DFT code", "known_error": "In our tests on 61 crystals, our DFT code and VASP agreed within 0.05 eV on a centre and 1 point on a share nine times in ten, but another choice of orbitals often changes a share by 10 to 60% of itself, and typically moves a centre by 0.1 eV, or by 0.3 for an early metal's d and 0.7 for a metal's p."}, "notes": ["Our DFT code projects the states on free atoms' orbitals, made orthogonal by Löwdin's method, and our own script averages over energy, so counts and shares are approximate.", "A shell's centre is the mean energy of the middle 80% of its filled states, over all its element's atoms, and its marks are the means around their 10% and 90% points. Its count includes its share of the bonds, so a formally empty shell has one too.", "Energies are from the Fermi level, and states are counted down to −12 eV, or −17 for Sn 5s and Sn 5p. A shell may have gaps between its marks, so its centre is a mean and needn't be a level. Weight in a distant band can pull a mark far out, and the centre too.", "Densities of states are of both spins, and are converged to about 5%, except beside narrow peaks and in dips. Those at the Fermi level are averaged over about 0.1 eV, so beside a steep edge they take in its tail.", "The rest of the states lies in shells that aren't named, such as most elements' outer s, or in no orbital, as between the atoms. Most metals' empty p shells aren't projected on, so their neighbours' counts and shares take in part of that weight.", "These states are calculated without spin–orbit coupling, which would split Sn 5p.", "The remaining notes are on the crystal's structure and ground state.", "r²SCAN can give a metal moments that are too large, or that the real one lacks, and can choose the wrong order."], "values": {"filled_shells": {"Cu 3d": {"electrons_per_atom": 9.8, "centre_eV": -3.88, "lower_mark_eV": -4.9, "upper_mark_eV": -2.8}, "Mn 3d": {"electrons_per_atom": 5.6, "centre_eV": -3.56, "lower_mark_eV": -5.2, "upper_mark_eV": -1.6}, "Sn 5s": {"electrons_per_atom": 1.5, "centre_eV": -8.75, "lower_mark_eV": -10.7, "upper_mark_eV": -2.8}, "Sn 5p": {"electrons_per_atom": 3.6, "centre_eV": -4.27, "lower_mark_eV": -7.0, "upper_mark_eV": -1.1}}, "states_at_the_fermi_level_per_eV_per_atom": 0.25, "mean_states_per_eV_per_atom_in_ranges_from_the_fermi_level": {"−1.5 to 0 eV": 0.3, "−0.3 to 0 eV": 0.24, "0 to 0.3 eV": 0.28, "0 to 1.5 eV": 0.6}, "shares_at_the_fermi_level_percent": {"Mn 3d": 36, "Sn 5p": 24, "Cu 3d": 10, "Sn 5s": 4, "the rest": 26}, "states_at_the_fermi_level_per_eV_per_atom_of_its_element": {"Cu 3d": 0.052, "Mn 3d": 0.37, "Sn 5s": 0.038, "Sn 5p": 0.24}}, "structure": {"cell": {"a": 6.2}, "sites": [["Cu", "8c", 0.25, 0.25, 0.25], ["Mn", "4a", 0, 0, 0], ["Sn", "4b", 0.5, 0.5, 0.5]], "relaxed_in": "r²SCAN", "starting_structure": "a measured one from the Crystallography Open Database"}, "ground_state": {"method": "r²SCAN", "program": "our DFT code", "energy_above_hull_meV_per_atom": 71, "magnetic_order": "ferromagnetic"}, "notes_on_the_results": {"notes": ["Within 1.5 eV of the Fermi level the density of states, per eV and atom and averaged over about 0.1 eV, is highest (1.65) at +1.25 eV. It stays above half of that from +1.07 to +1.48 eV. Within 1.5 eV of the Fermi level it is lowest (0.24) at −0.25 eV."]}, "run_times": {"this_property": ["Our DFT code, r²SCAN single point with density of states (4 atoms, 10×10×10 k-mesh, 18×18×18 k-mesh for the density of states, spin-polarised): 28 s on 4 vCPUs (AMD EPYC)."]}}